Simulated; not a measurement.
{"formula": "TlClO4", "space_group": "Pnma", "property": "electronic permittivity and Born charges", "method": {"name": "HSE06 perturbation theory, with the ions held, on the structure from r²SCAN", "program": "dft", "known_error": "In our tests of HSE06 on 19 crystals without moments, the electronic permittivity was typically 2% from the measured one, and at worst 35% too low."}, "notes": ["The indices and the reflectance, at normal incidence, hold well below the gap and above the vibrations, and the polarisability is by Clausius and Mossotti's relation. A single permittivity is a mean over directions, and the single index and the reflectance follow from the mean electronic permittivity. The principal indices are listed lowest first, and the birefringence is their spread.", "Tensors have x along a and y in the plane of a and b, and a Born tensor is that of the atom at its site's listed position, with a row for each direction of the field. An element's sites are numbered in the structure's order.", "The structure's stability wasn't tested in HSE06.", "The values leave out spin–orbit coupling.", "The remaining notes are on the crystal's structure and ground state.", "The gap in r²SCAN is typically 20 to 30% too narrow, by our tests.", "With spin–orbit coupling a gap in r²SCAN is usually too narrow, so it needn't be nearer the real one than the gap without."], "caution": "The crystal's structure or ground state is in some doubt; see the notes after the results.", "structure": {"cell": {"a": 9.28, "b": 5.77, "c": 7.476}, "sites": [["Tl", "4c", 0.1782, 0.25, 0.1673], ["Cl", "4c", 0.0723, 0.25, 0.6901], ["O", "4c", 0.192, 0.25, 0.5652], ["O", "4c", 0.4369, 0.25, 0.9041], ["O", "8d", 0.0822, 0.045, 0.8035]], "relaxed_in": "r²SCAN", "starting_structure": "a calculated one from the Materials Cloud three-dimensional crystals database, as copied in the data set Massive Atomic Diversity"}, "values": {"electronic_permittivity": 2.68, "refractive_index": 1.64, "principal_refractive_indices": [1.633, 1.634, 1.64], "birefringence": 0.007, "reflectance_below_the_gap": 0.058, "electronic_polarisability_Å3_per_formula_unit": 8.56, "electronic_permittivity_tensor": [[2.67, 0, 0], [0, 2.69, 0], [0, 0, 2.67]], "born_charges_e": [{"site": "Tl", "mean": 1.72, "tensor": [[1.79, 0, -0.04], [0, 1.68, 0], [-0.04, 0, 1.69]]}, {"site": "Cl", "mean": 3.54, "tensor": [[3.3, 0, 0.06], [0, 3.81, 0], [-0.16, 0, 3.51]]}, {"site": "O1", "mean": -1.3, "tensor": [[-1.42, 0, 0.63], [0, -0.98, 0], [0.63, 0, -1.51]]}, {"site": "O2", "mean": -1.17, "tensor": [[-1.68, 0, 0.56], [0, -0.8, 0], [0.52, 0, -1.03]]}, {"site": "O3", "mean": -1.4, "tensor": [[-1.0, 0.05, -0.06], [0.03, -1.86, 0.55], [0.02, 0.56, -1.33]]}]}, "measured": ["Measured: refractive index 1.6445 (at 589 nm, middle principal value).", "Measured: refractive index 1.6427 (at 589 nm, least principal value).", "Measured: refractive index 1.6446 (orthorhombic, at 589 nm, middle principal value)."], "ground_state": {"method": "r²SCAN", "program": "dft", "energy_above_hull_meV_per_atom": 104, "magnetic_order": "none"}, "notes_on_the_results": {"notes": ["The remaining notes are on the crystal's structure and ground state.", "Learned potentials relaxed some other structures of this formula and put them higher, and DFT didn't calculate them, so one may still be lower."]}, "run_times": {"this_property": ["HSE06 single point (24 atoms, 8 k-points): 21 s on 16 vCPUs (Intel Xeon).", "HSE06 DFPT permittivity and Born charges with their ground state (24 atoms, 8 k-points, further k-points of its own for the field's response): 96 s on 16 vCPUs (Intel Xeon).", "Together these used 31 vCPU-minutes."]}}